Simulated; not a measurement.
{"formula": "YbGaGe", "space_group": "P6_3/mmc", "property": "Bader charges", "method": {"name": "r²SCAN, with Bader's analysis of the density", "program": "our DFT code", "known_error": "In our tests on over 100 crystals, our DFT code's and VASP's mean charges of an element differed by 0.01 e in the median, and by about 0.3 e at most, in perchlorates, where our DFT code's match a calculation with all the electrons."}, "notes": ["Sites are numbered by element in the order of the structure's list, and are given only where an element's atoms differ by 0.05 e or more.", "A Bader charge is not an oxidation state: in a salt it's usually smaller, and in an alloy it also counts how the atoms share the space.", "Our own script averages the atoms' charges, and gives any maximum of the density on a bond between two like atoms of a non-metal or metalloid to those atoms.", "Electrons between the atoms, as in an electride, count as an atom's unless the density has a maximum there.", "The values leave out spin–orbit coupling.", "The remaining notes are on the crystal's structure and ground state.", "r²SCAN binds trivalent Yb too weakly, by about 0.6 eV for each Yb atom beyond its usual error, and divalent YbCl₂ by 0.4, in our tests against measurement. It also puts Yb's filled 4f levels too high, which narrows the gap of a compound of divalent Yb or closes it."], "caution": "The crystal's structure or ground state is in some doubt; see the notes after the results.", "values": {"mean_charges_e": {"Yb": 1.37, "Ga": -0.31, "Ge": -1.06}, "charges_of_unlike_sites_e": {"Yb1": 1.39, "Yb2": 1.34}, "mean_basin_volumes_Å3": {"Yb": 17.0, "Ga": 19.8, "Ge": 26.2}}, "structure": {"cell": {"a": 4.156, "c": 16.846}, "sites": [["Yb", "2a", 0, 0, 0], ["Yb", "2b", 0, 0, 0.25], ["Ga", "4f", "1/3", "2/3", 0.1495], ["Ge", "4f", "1/3", "2/3", 0.6096]], "relaxed_in": "r²SCAN", "starting_structure": "a calculated one from the Materials Project"}, "ground_state": {"method": "r²SCAN", "program": "our DFT code", "energy_above_hull_meV_per_atom": 0, "magnetic_order": "none"}, "notes_on_the_results": {"notes": ["The remaining notes are on the crystal's structure and ground state.", "Learned potentials relaxed some other structures of this formula and put them higher, and DFT didn't calculate them, so one may still be lower.", "Spin–orbit coupling takes the ground state's density of states at the Fermi level from 0.43 to 1.04 per eV per atom. So large a change may come from a sharp peak, and is then unreliable."]}, "run_times": {"this_property": ["Our DFT code, r²SCAN single point with Bader charges (12 atoms, 432 k-points): 46 s on 4 vCPUs (AMD EPYC)."]}}